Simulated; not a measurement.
{"property": "binding of a point defect to a dislocation", "host": "InP", "host_structure": "zinc-blende", "dislocation": "perfect screw dislocation", "burgers_vector": "1/2⟨110⟩, 4.18 Å long", "line": "⟨110⟩", "form": "glide set, reconstructed with a double period, which in r²SCAN lies 0.01 eV/Å above the lowest form found", "defect": "Mn in place of In", "series": ["Substitutes for In, and its vacancy, at the perfect screw dislocation (glide set) in InP, by defect", "Mn in place of In at the dislocations of InP, by dislocation"], "definition": "The defect's energy in the perfect crystal less that at its best place found at the core, each over the same cell without it, so that a positive value means attraction. The defect is defined by the atoms added and removed, and may take any shape. The main value has the Fermi level at the middle of each method's own gap, and on each side the charge that HSE06 makes stable there, among those found. The cores' own bands keep their filling.", "cell": "A periodic cell of 576 atoms, 16.7 Å long along the line, has two straight dislocations of opposite sign. Each lies 20 Å from the nearest other, and the cell was strained to cancel its mean stress, except along the line. They were begun undissociated, and the cell is too small for widely split partials. One dislocation takes the defect.", "method": "Plane-wave PAW DFT in our DFT code, at 0 K, with no vibrations or spin–orbit coupling. Every run has a cutoff of 330 eV (the middle of its fade, and below the program's default for many elements) and Gaussian smearing of 0.01 eV. r²SCAN relaxed the structures, at its own lattice. The values in HSE06 and a dielectric-dependent r²SCAN hybrid (10.3% exact exchange, which is 1/ε∞ in r²SCAN) are single points on those. Each supercell's energy follows our DFT code's search for lower electronic states, magnetic ones included. The reference is a perfect supercell of 576 atoms with the same length along the line. Forces are under 0.02 eV/Å, at the k-point (¼, ¼, ¼). Charged cells have Kumagai and Oba's correction, with r²SCAN's static permittivity (a mean of 12.7), and the two cells are aligned by the potential at the atoms farthest from the cores. A charge counts only where our own test finds its carriers bound to the defect, and not spread through the cell or along a core. A carrier that only a hybrid's own relaxation would trap is missed.", "search": "At the core the learned potential PET-OMat made 64 relaxations, from unlike sites and from random leaps. At each charge of the main search another learned potential relaxed 44 starts. DFT relaxed 30 structures: the lowest of those and some sites picked for their strain or bonding, and at other charges its own lowest and some with a bond opened. The perfect crystal was searched likewise, with 5 in DFT.", "known_errors": "This kind of calculation missed its small check against measurements. In Si, r²SCAN binds neutral O 44% and neutral B 90% more strongly than measured, and neutral Au 53% more weakly, though measurements average over sites. A weaker check of sites, mostly against images of nitride alloys, passed with 9 of 10: in eight cases in GaN, AlN and diamond (four from one experiment) r²SCAN puts the solute on the observed side of the core, as its size alone would, and in GaN it picks the dislocation that gathers more Al, but not the one that gathers more Mg. Binding energies in other hosts, and the charge levels, are unchecked. In 15 repeats, a cell with 1.8 times the atoms changed r²SCAN's binding by 0.025 eV (3%) on average, and by up to 0.08 eV (20%) for a charged dopant in GaAs. In 5, a longer line changed it by 0.016 eV (1%) on average. In 29 random cases, two searches from different seeds, one twice as wide and neither with exchanges of atoms, gave main values within 0.05 eV in 25. For a vacancy and an interstitial in SiC they differed by 0.6 and 0.7 eV (19 and 66%). In 6 cases the energy at some charge differed by over 0.1 eV, so the other charges and the levels are less sure. On 67 bindings in 14 semiconductors, r²SCAN in VASP differed by 0.024 eV (2%) on average, and at most by 0.18 eV (43%), for Cu in InP. That leaves out five in which VASP ended in another spin state, and those in which it gave no value. In 58 tests of r²SCAN, PBEsol and RPBE on small cells, these settings gave forces within 0.5% of those at 600 eV with the default cores.", "charge": {"at_the_core": 1, "in_the_perfect_crystal": -1}, "binding_energy_eV": {"r²SCAN": 0.23, "HSE06": 0.57, "dielectric-dependent r²SCAN hybrid": 0.36}, "agreement": "All find attraction. They span 0.34 eV, or 88% of their mean size.", "by_charge": {"+2": {"r²SCAN at the core": "4 P at 2.43–2.62 Å, 4.0 μB, but not stable while the clean core is neutral, so the core itself may hold these carriers", "r²SCAN in the perfect crystal": "leaves holes in a band"}, "+1": {"r²SCAN at the core": "3 P at 2.38–2.39 Å, 5.0 μB", "r²SCAN in the perfect crystal": "4 P at 2.42 Å, 3.0 μB", "binding_eV": {"r²SCAN": 1.09, "HSE06": 1.85}}, "0": {"r²SCAN at the core": "4 P at 2.43–2.55 Å, 4.0 μB", "r²SCAN in the perfect crystal": "4 P at 2.43 Å, 4.0 μB", "binding_eV": {"r²SCAN": 0.44}}, "−1": {"r²SCAN at the core": "4 P at 2.48–2.58 Å, 5.0 μB", "r²SCAN in the perfect crystal": "4 P at 2.46 Å, 5.0 μB", "binding_eV": {"r²SCAN": 0.21, "HSE06": 0.28}}, "−2": {"r²SCAN at the core": "3 P + 1 In at 2.34–2.87 Å, 4.0 μB, but not stable while the clean core is neutral, so the core itself may hold these carriers", "r²SCAN in the perfect crystal": "leaves electrons in a band"}}, "charge_levels": {"about": "Transitions between the charges that count, in eV above the perfect crystal's valence edge, so with no shallow, hydrogen-like ones. HSE06 has only the charges that r²SCAN makes stable, or nearly so, in or near its gap, at the core or in the crystal. The core's are given only within the window in which the clean core stays neutral, as judged by the clean array's bands and by opening a bond to trap two carriers.", "r²SCAN": {"crystal's_gap": 1.03, "in_the_perfect_crystal": {"0/−1": 0.17}, "window": [0.25, 0.93], "at_the_core": {"+1/−1": 0.52}, "binding_eV_with_the_Fermi_level_at_the_window's_ends": [0.76, 0.21]}, "HSE06": {"crystal's_gap": 1.36, "in_the_perfect_crystal": {"0/−1": 0.11}, "window": [0.55, 1.25], "at_the_core": {"+1/−1": 0.82}, "binding_eV_with_the_Fermi_level_at_the_window's_ends": [0.83, 0.28]}}, "by_place": {"about": "r²SCAN's binding at each unlike place that it relaxed, with the charge 0 there and in the perfect crystal.", "columns": ["x from the core's middle (Å)", "y", "the clean site's volume (% over the crystal's)", "nearest atoms", "binding (eV)"], "rows": [[2.6, 0.7, 5.9, "4 P at 2.43–2.55 Å", 0.44], [0.2, -2.7, 6.1, "4 P at 2.42–2.56 Å", 0.42], [-4.8, 0.8, -0.1, "4 P at 2.40–2.45 Å", 0.36], [-1.4, 1.0, 10.8, "3 P at 2.36–2.43 Å", 0.29], [-1.4, 1.0, 11.0, "3 P at 2.37–2.43 Å", 0.29], [-4.8, 0.8, -2.7, "4 P at 2.39–2.44 Å", 0.25], [2.5, 0.7, 5.9, "4 P at 2.48–2.59 Å", 0.24], [10.0, -9.5, 0.1, "4 P at 2.43–2.44 Å", 0.05, "between the dislocations"]]}, "structures_in_r²SCAN": {"about": "Of the main states. Atoms are given in Å from the guest, with z along the line, and at the core y normal to {111}. The crystal's nearest neighbours are 2.56 Å apart. A Löwdin charge depends on its basis, and suits only a comparison of the two places.", "clean_core": {"period_ang": 8.35, "in_8.35_ang_of_line": {"rings_of_3_4_5_or_7_atoms": {"5": 4, "7": 8}, "atoms_without_their_four_usual_neighbours": {"In bonded to 1 In and 3 P": 2, "P bonded to 3 In and 1 P": 2}}, "shortest_and_longest_bonds_ang": {"In–P": [2.52, 2.69], "P–P": [2.26, 2.26], "In–In": [2.95, 2.95]}, "least_and_greatest_bond_angle_deg": [90, 128]}, "at_the_core": {"ang_from_the_core's_middle": 1.9, "clean_site's_Voronoi_volume_percent_over_the_crystal's": 10.8, "clean_site's_neighbours": {"In": 1, "P": 3}, "electron's_potential_energy_at_the_clean_site_over_the_far_atoms'_eV": 0.17, "nearest_atoms": "3 P at 2.38–2.39 Å", "ang_off_its_site": 1.14, "host_atoms_that_moved_over_0.3_bonds": 1, "Lowdin_charge_e": 1.07, "moment_added_to_the_cell_muB": 5.0, "guest's_Hirshfeld_moment_muB": 4.43, "charge_correction_eV": 0.06, "atoms": ["Mn 0.00 0.00 0.00", "P -1.91 -1.06 0.94", "P 0.37 2.35 0.04", "P 1.92 -1.29 -0.62", "In -3.16 -0.19 -1.22", "P 2.05 -1.34 -2.85", "In -0.87 3.26 -1.97", "In -0.89 3.19 2.14", "P -1.91 -1.02 -3.30", "In 4.12 -0.34 0.65", "In 2.78 3.12 -0.48", "In 1.83 -3.80 -0.03", "In -1.81 -3.59 1.43", "In 0.33 -0.09 -4.30", "P -3.25 2.35 -1.63", "In -3.25 -0.18 2.89", "P -0.58 -4.50 -0.57"]}, "in_the_perfect_crystal": {"nearest_atoms": "4 P at 2.46 Å", "ang_off_its_site": 0.0, "host_atoms_that_moved_over_0.3_bonds": 0, "Lowdin_charge_e": 1.09, "moment_added_to_the_cell_muB": 5.0, "guest's_Hirshfeld_moment_muB": 4.35, "charge_correction_eV": 0.05, "atoms": ["Mn 0.00 0.00 0.00", "P 1.16 -0.82 -2.01", "P 1.16 -0.82 2.01", "P -2.32 -0.82 0.00", "P 0.00 2.46 0.00", "In -2.41 -3.35 0.00", "In -3.59 -0.02 -2.05", "In -1.18 3.39 -2.05", "In 1.20 -3.35 -2.09", "In 2.36 3.39 0.00", "In 3.56 -0.02 -2.09", "In 1.20 -3.35 2.09", "In -3.59 -0.02 2.05", "In -1.18 3.39 2.05", "In 3.56 -0.02 2.09", "In 0.02 -0.02 -4.13", "In 0.02 -0.02 4.13"]}}, "run_times": ["r²SCAN relaxation of the host alone in the dipole's cell, with a search for lower electronic states, in our DFT code (576 atoms): 54 s on one H200.", "a search of a defect's sites and shapes, with the learned potential PET-OMat, 2 runs (576 atoms): 125 to 196 s each on 16 vCPUs (AMD EPYC, Intel Xeon).", "r²SCAN relaxation of the defect in the dipole's cell, with a search for lower electronic states, in our DFT code, 30 runs (576 atoms): 89 to 170 s each on one H100.", "relaxations with a learned potential, and not DFT, 10 runs (576 atoms): 2 to 9 s each on one shared H100.", "r²SCAN relaxation of the host after the guest has left, in the dipole's cell, with a search for lower electronic states, in our DFT code, 2 runs (576 atoms): 72 to 84 s each on one H100.", "HSE06 single point of the defect in the dipole's cell, with a search for lower electronic states, in our DFT code, 3 runs (576 atoms): 201 to 279 s each on one H100.", "HSE06 single point of the host alone in the dipole's cell, with a search for lower electronic states, in our DFT code (576 atoms): 109 s on one H200.", "r²SCAN relaxation of carriers that the clean core traps, in the dipole's cell, with a search for lower electronic states, in our DFT code, 3 runs (576 atoms): 59 to 450 s each on one H200.", "r²SCAN relaxation of carriers that the clean core traps, in the dipole's cell, with a search for lower electronic states, in our DFT code (576 atoms): 65 s on one H100.", "HSE06 single point of carriers that the clean core traps, in the dipole's cell, with a search for lower electronic states, in our DFT code, 2 runs (576 atoms): 107 to 114 s each on one H200.", "dielectric-dependent r²SCAN hybrid single point of the defect in the dipole's cell, with a search for lower electronic states, in our DFT code (576 atoms): 371 s on one H100.", "dielectric-dependent r²SCAN hybrid single point of the host alone in the dipole's cell, with a search for lower electronic states, in our DFT code (576 atoms): 151 s on one H100.", "r²SCAN relaxation of the host alone in the perfect supercell, with a search for lower electronic states, in our DFT code (576 atoms): 46 s on one H100.", "r²SCAN relaxation of the defect in the perfect supercell, with a search for lower electronic states, in our DFT code, 5 runs (576 atoms): 91 to 128 s each on one H100.", "HSE06 single point of the defect in the perfect supercell, with a search for lower electronic states, in our DFT code, 3 runs (576 atoms): 279 to 407 s each on one H100.", "HSE06 single point of the host alone in the perfect supercell, with a search for lower electronic states, in our DFT code (576 atoms): 111 s on one H200.", "dielectric-dependent r²SCAN hybrid single point of the defect in the perfect supercell, with a search for lower electronic states, in our DFT code (576 atoms): 277 s on one H100.", "dielectric-dependent r²SCAN hybrid single point of the host alone in the perfect supercell, with a search for lower electronic states, in our DFT code (576 atoms): 148 s on one H200."]}